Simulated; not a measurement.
{"formula": "Sc5IrAg4", "space_group": "P4/mmm", "property": "relaxed structure and formation energy", "method": {"name": "r²SCAN", "program": "dft", "known_error": "On alloys and other crystals with few anions or none in our tests, it missed measured formation enthalpies by 0.05 eV per atom and volumes by 1.5% on average. Its competing phases and elements may have used any of our builds. Put on one zero, their energies agreed within 0.13 meV per atom in nine of ten, but about one magnetic run in fifty ended in another state."}, "notes": ["A learned potential took the relaxation's first steps, and DFT finished it. No distortion of lower symmetry was looked for, except any that an order of spins or orbitals brings, so the crystal may be unstable against one.", "The values with spin–orbit coupling rest on a further run, with no atom moved. All the others leave it out.", "The hull is built from a list of measured and predicted phases of these elements, in the same method. Most of those were relaxed by a learned potential and then loosely by DFT, which in a few left the potential's cell as it was.", "In our tests the cohesive energies of 22 transition metals missed by 0.4 eV per atom on average, and a compound carries its elements' errors in proportion.", "The states at the Fermi level are averaged over about 0.1 eV.", "A label such as Sc1 counts that element's sites, in the structure's order.", "The formation energy is relative to hcp Sc (ferromagnetic in r²SCAN, unlike the real metal; the moments lower that metal by about 40 meV per Sc atom), fcc Ir and fcc Ag.", "Our list of phases has no other structure of this formula, so none was compared."], "structure": {"cell": {"a": 3.329, "c": 17.315}, "sites": [["Sc", "1a", 0, 0, 0], ["Sc", "2g", 0, 0, 0.2048], ["Sc", "2g", 0, 0, 0.4109], ["Ir", "1d", 0.5, 0.5, 0.5], ["Ag", "2h", 0.5, 0.5, 0.1013], ["Ag", "2h", 0.5, 0.5, 0.3067]], "relaxed_in": "r²SCAN", "before_relaxation": {"source": "a calculated one from the Alexandria database", "space_group": "P4/mmm", "cell": {"a": 3.377, "c": 17.141}, "sites": [["Sc", "1a", 0, 0, 0], ["Sc", "2g", 0, 0, 0.2054], ["Sc", "2g", 0, 0, 0.4115], ["Ir", "1d", 0.5, 0.5, 0.5], ["Ag", "2h", 0.5, 0.5, 0.1016], ["Ag", "2h", 0.5, 0.5, 0.3062]]}}, "values": {"formation_energy_eV_per_atom": -0.434, "energy_above_hull_meV_per_atom": 26, "cohesive_energy_eV_per_atom": 4.31, "band_gap_eV": 0.0, "states_at_fermi_level_per_eV_per_atom": 0.71, "unenhanced_sommerfeld_coefficient_mJ_per_K2_per_mol_of_atoms": 1.66, "density_g_per_cm3": 7.34, "volume_Å3_per_atom": 19.19, "magnetic_order": "none", "formation_energy_with_spin_orbit_eV_per_atom": -0.433, "band_gap_with_spin_orbit_eV": 0.0, "states_at_fermi_level_with_spin_orbit_per_eV_per_atom": 0.71, "dimensions_of_bonding": 3, "is_polar": false, "nearest_neighbours_Å": {"Sc–Ir": 2.81, "Sc–Ag": 2.94}, "neighbours": {"Sc1": "8 Ag at 2.94 Å and 6 Sc (4 at 3.33 and 2 at 3.55 Å)", "Sc2": "8 Ag (4 at 2.94 and 4 at 2.96 Å) and 6 Sc (4 at 3.33, 1 at 3.55 and 1 at 3.57 Å)", "Sc3": "4 Ir at 2.81 Å, 4 Ag at 2.97 Å and 6 Sc (1 at 3.09, 4 at 3.33 and 1 at 3.57 Å)", "Ir": "8 Sc at 2.81 Å, 4 Ir at 3.33 Å and 2 Ag at 3.35 Å", "Ag1": "8 Sc (4 at 2.94 and 4 at 2.96 Å) and 4 Ag at 3.33 Å", "Ag2": "8 Sc (4 at 2.94 and 4 at 2.97 Å), 4 Ag at 3.33 Å and 1 Ir at 3.35 Å"}, "lowest_mixture_of_other_formulas": [{"formula": "ScAg2", "space_group": "I4/mmm", "share_of_atoms": 0.525, "formation_energy_eV_per_atom": -0.292, "structure_is_from": "the Materials Project"}, {"formula": "Sc11Ir4", "space_group": "Fm-3m", "share_of_atoms": 0.375, "formation_energy_eV_per_atom": -0.746, "structure_is_from": "the Materials Project"}, {"formula": "ScAg", "space_group": "Pm-3m", "share_of_atoms": 0.1, "formation_energy_eV_per_atom": -0.266, "structure_is_from": "the Materials Project"}], "energy_above_that_mixture_meV_per_atom": 26}, "notes_on_the_results": {"notes": ["No lower state came from starting with parallel or opposed spins. The first, coarse run had moments, which died in the relaxation."]}, "run_times": {"relaxation_and_ground_state": ["The learned potential PET-MAD, first guess at the structure, which DFT may not use (10 atoms): 21 s on 4 vCPUs (Intel Xeon).", "r²SCAN single point, 9 runs: from 8 s (10 atoms, 256 k-points, light settings) to 32 s (20 atoms, 81 k-points, spin-polarised, light settings) on 4 vCPUs, summing to 2.4 min.", "r²SCAN single point, 3 runs (20 atoms, spin-polarised, light settings): from 13 s to 19 s (both of those: 98 k-points) on 16 vCPUs (AMD EPYC), summing to 51 s.", "r²SCAN relaxation, 2 runs (10 atoms, 256 k-points, spin-polarised, 5 steps): 12 to 17 s each on 16 vCPUs (AMD EPYC).", "r²SCAN single point with band energies (10 atoms, 288 k-points, bands at 141 k-points): 24 s on 16 vCPUs (Intel Xeon).", "r²SCAN single point with density of states (10 atoms, 98 k-points, 784-point k-mesh for the density of states): 20 s on 4 vCPUs (AMD EPYC).", "r²SCAN+SOC single point with density of states (10 atoms, 98 k-points, 784-point k-mesh for the density of states): 19 s on 16 vCPUs (AMD EPYC).", "Together these used 45 vCPU-minutes."]}}